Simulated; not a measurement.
{"formula": "Sr7CaIr2O12", "space_group": "R32", "property": "electronic permittivity and Born charges", "method": {"name": "HSE06 perturbation theory, with the ions held, on the structure from r²SCAN, in its magnetic order and averaged over that order's domains", "program": "dft", "known_error": "In our tests of HSE06 on 15 magnetic insulators, beside four in which it gave no value or didn't finish, the electronic permittivity was typically 6% from the measured one, and no crystal's mean error was much over 10%, except in two compounds of Eu, whose values were 20 and 51% too high, but no tested crystal had a moment on a 4d or 5d metal."}, "notes": ["The indices and the reflectance, at normal incidence, hold well below the gap and above the vibrations, and the polarisability is by Clausius and Mossotti's relation. A single permittivity is a mean over directions, and the single index and the reflectance follow from the mean electronic permittivity. The principal indices are listed lowest first, and the birefringence is their spread.", "Tensors have x along a and y in the plane of a and b, and a Born tensor is that of the atom at its site's listed position, with a row for each direction of the field. An element's sites are numbered in the structure's order.", "The structure's stability wasn't tested in HSE06.", "The remaining notes are on the crystal's structure and ground state.", "The ground state's two gaps alone don't show whether spin–orbit coupling has inverted the bands.", "The magnetic orders were compared without spin–orbit coupling, which is strong on Ir, and can change which is lowest.", "r²SCAN can choose the wrong magnetic order, or give one to a crystal that really has none."], "caution": "Some of these results are doubtful; see the notes after them.", "structure": {"cell": {"a": 9.754, "c": 11.656}, "sites": [["Sr", "3a", 0, 0, 0], ["Sr", "9d", 0.3655, 0, 0], ["Sr", "9e", 0.6366, 0, 0.5], ["Ca", "3b", 0, 0, 0.5], ["Ir", "6c", 0, 0, 0.2536], ["O", "18f", 0.0251, 0.8442, 0.6434], ["O", "18f", 0.0255, 0.1833, 0.152]], "relaxed_in": "r²SCAN", "starting_structure": "a calculated one from the Materials Project"}, "values": {"electronic_permittivity": 4.18, "refractive_index": 2.05, "principal_refractive_indices": [2.03, 2.03, 2.076], "birefringence": 0.046, "reflectance_below_the_gap": 0.118, "electronic_polarisability_Å3_per_formula_unit": 39.4, "electronic_permittivity_tensor": [[4.12, 0, 0], [0, 4.12, 0], [0, 0, 4.31]], "born_charges_e": [{"site": "Sr1", "mean": 2.46, "tensor": [[1.68, 0, 0], [0, 1.68, 0], [0, 0, 4.01]]}, {"site": "Sr2", "mean": 2.61, "tensor": [[2.49, 0, 0], [0, 2.97, 0.51], [0, 0.42, 2.37]]}, {"site": "Sr3", "mean": 2.61, "tensor": [[2.59, 0, 0], [0, 2.9, 0.48], [0, 0.39, 2.34]]}, {"site": "Ca", "mean": 2.3, "tensor": [[1.56, 0, 0], [0, 1.56, 0], [0, 0, 3.78]]}, {"site": "Ir", "mean": 2.96, "tensor": [[3.02, 0.02, 0], [-0.02, 3.02, 0], [0, 0, 2.85]]}, {"site": "O1", "mean": -2.18, "tensor": [[-1.95, 0.45, 0.47], [0.52, -2.31, -0.65], [0.44, -0.64, -2.28]]}, {"site": "O2", "mean": -2.21, "tensor": [[-1.81, 0.43, -0.33], [0.34, -2.49, 0.68], [-0.3, 0.62, -2.32]]}]}, "ground_state": {"method": "r²SCAN", "program": "dft", "energy_above_hull_meV_per_atom": 2, "magnetic_order": "ferromagnetic"}, "notes_on_the_results": {"notes": ["Where the gap without exact exchange is narrow or closed, as it is here, HSE06's electronic permittivity can be far off.", "Spin–orbit coupling may invert the bands, and these values, which leave it out, could then be far off.", "The remaining notes are on the crystal's structure and ground state.", "A distortion to a lower symmetry strains the crystal by up to 0.8% and shifts atoms by up to 0.04 Å, which is averaged out in the structure that is given.", "Without a U, the gap in r²SCAN of a compound with moments on an open d shell can be several times too narrow."]}, "run_times": {"this_property": ["HSE06 single point (22 atoms, 32 k-points, spin-polarised): 79 s on 16 vCPUs (AMD EPYC).", "HSE06 DFPT permittivity and Born charges with their ground state (22 atoms, 32 k-points, further k-points of its own for the field's response, spin-polarised): 19 min on 32 vCPUs (Intel Xeon).", "Together these used 10 vCPU-hours."]}}